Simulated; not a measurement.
{"formula": "C18H16FNO2S2", "space_group": "P-1", "property": "band gap", "method": {"name": "HSE06, without phonons or spin–orbit coupling, but for the values that name the coupling", "program": "dft", "known_error": "In our tests on crystals of molecules or rare-gas atoms, HSE06's gap was 2 to 4.6 eV narrower than our G₀W₀'s and 3.8 narrower than one measured band gap, though 0.3 above one edge of absorption."}, "notes": ["Coordinates of k are in the reciprocal axes of the conventional cell."], "values": {"band_gap_eV": 4.16, "gap_type": "indirect, but nearly direct", "valence_top_at": "zone-boundary point k = (0.5, 0, −0.5)", "conduction_bottom_at": "zone-boundary point k = (0.5, 0.5, −0.5)", "least_direct_gap_eV": 4.19, "least_direct_gap_at": "zone-boundary point k = (0.5, 0, −0.5)", "band_gap_with_spin_orbit_eV": 4.16}, "structure": {"cell": {"a": 7.928, "b": 10.302, "c": 11.164, "alpha": 110.41, "beta": 103.88, "gamma": 101.14}, "sites": [["C", "2i", 0.0175, 0.3197, 0.083], ["C", "2i", 0.0402, 0.0325, 0.7503], ["C", "2i", 0.064, 0.6758, 0.0411], ["C", "2i", 0.0913, 0.7594, 0.8684], ["C", "2i", 0.1588, 0.0499, 0.3142], ["C", "2i", 0.2119, 0.3934, 0.1575], ["C", "2i", 0.2302, 0.5022, 0.4073], ["C", "2i", 0.2484, 0.7435, 0.1123], ["C", "2i", 0.256, 0.1061, 0.2451], ["C", "2i", 0.2517, 0.0719, 0.4464], ["C", "2i", 0.2607, 0.4655, 0.766], ["C", "2i", 0.2761, 0.8292, 0.9394], ["C", "2i", 0.3063, 0.4686, 0.2947], ["C", "2i", 0.3511, 0.819, 0.0599], ["C", "2i", 0.4399, 0.1846, 0.3064], ["C", "2i", 0.4352, 0.1486, 0.5085], ["C", "2i", 0.4547, 0.5101, 0.7757], ["C", "2i", 0.4714, 0.7941, 0.5616], ["H", "2i", 0.0166, 0.3822, 0.9171], ["H", "2i", 0.0319, 0.7686, 0.775], ["H", "2i", 0.0678, 0.1326, 0.7351], ["H", "2i", 0.0877, 0.0605, 0.8589], ["H", "2i", 0.1208, 0.9678, 0.7044], ["H", "2i", 0.0856, 0.4453, 0.3769], ["H", "2i", 0.187, 0.0871, 0.1412], ["H", "2i", 0.1794, 0.4961, 0.6926], ["H", "2i", 0.1793, 0.0254, 0.5001], ["H", "2i", 0.2087, 0.3475, 0.7289], ["H", "2i", 0.2416, 0.5162, 0.8631], ["H", "2i", 0.3067, 0.4801, 0.4899], ["H", "2i", 0.3084, 0.7388, 0.2078], ["H", "2i", 0.3588, 0.8922, 0.9025], ["H", "2i", 0.5145, 0.2283, 0.2524], ["H", "2i", 0.4937, 0.8378, 0.3903], ["O", "2i", 0.1556, 0.7037, 0.586], ["O", "2i", 0.162, 0.7298, 0.3727], ["N", "2i", 0.4914, 0.5207, 0.3295], ["S", "2i", 0.2391, 0.6909, 0.4818], ["S", "2i", 0.368, 0.3903, 0.0722], ["F", "2i", 0.4699, 0.1121, 0.869]], "relaxed_in": "r²SCAN+rVV10", "starting_structure": "a measured one from the Crystallography Open Database"}, "ground_state": {"method": "r²SCAN+rVV10", "program": "dft", "energy_above_hull_meV_per_atom": 216, "band_gap_eV": 3.43, "magnetic_order": "none"}, "notes_on_the_results": {"notes": ["Spin–orbit coupling doesn't change the gap in r²SCAN on this structure, and so is taken not to change HSE06's.", "The remaining notes are on the crystal's structure and ground state.", "Its volume ends 8% smaller than in the measured structure from which it began. The calculation leaves out thermal and zero-point expansion."]}, "run_times": {"this_property": ["HSE06 single point with band energies (80 atoms, 12 k-points, bands at 6 k-points): 44 s on 32 vCPUs (Intel Xeon).", "r²SCAN single point, 2 runs (80 atoms): 10 s (12 k-points) and 16 s (60 k-points) on 16 vCPUs (AMD EPYC).", "r²SCAN single point with band energies, 3 runs (80 atoms, 12 k-points): from 18 s (bands at 15 k-points) to 44 s (bands at 66 k-points) on 16 vCPUs, summing to 89 s.", "r²SCAN+SOC single point with band energies (80 atoms, 12 k-points, with a search for the band edges over many further k-points): 24 s on 16 vCPUs (AMD EPYC).", "Together these used 61 vCPU-minutes.", "Of these, the runs added for a study of the band edges with spin–orbit coupling (methods run: r²SCAN, r²SCAN+SOC) used 37 vCPU-minutes.", "A calculation may also rest on runs that weren't added for it."]}}